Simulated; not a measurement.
{"material": "amorphous LaAlO₃", "defect": "Co in place of Al", "method": "These results are calculated by density functional theory, in the hybrid HSE06 unless a key names another functional. The film is modelled by 6 periodic cells, with no surface, which were chosen from 8 for a low energy and a wide gap. First the learned potential PET-MAD-S 1.6 quenched them from the melt at about 60 K/ps, with springs to keep hot anions from pairing. r²SCAN then aged each by keeping whichever of over 100 local disturbances lowered it, and r²SCAN+rVV10 relaxed it to zero stress. Plain r²SCAN then relaxed its atoms once more. Each site is a random Al atom of a cell. The film only relaxes about the defect, and isn't melted or annealed with it, so an impurity that was there during growth may be bonded otherwise. Our plane-wave PAW DFT code relaxed each charge at fixed volume and spin, first in r²SCAN (500 eV) from distorted starts and from the neighbouring charges' structures, and then in HSE06 (450 eV) from the best of those, at the k-point (¼, ¼, ¼), with Γ too for the band edges. Spin–orbit coupling and zero-point motion are left out. Charged cells have Kumagai and Oba's correction, and vertical levels that of Gake et al., both in our own code, with the film's dielectric constants from perturbation theory in r²SCAN, at Γ in one to three of its cells.", "known_error": "In our tests, mostly on vacancies, H and main-group guests in oxides and nitrides, a site's thermodynamic level in HSE06 moved by 0.05 eV in VASP at the same structures (root mean square), by 0.2 in a cell four times as large, and by 0.2 with 60% more starts, which moved a mean of six sites by 0.1. Most hardly moved, and a few by 1 eV or more. Those starts moved HSE06's vertical levels by 0.4 eV, and formation energies in both HSE06 and r²SCAN by 0.2, apart from two sites in Si₃N₄. Where we compared them, HSE06's gaps of such cells lay from about 1.5 eV under measured ones (SiO₂ and AlN) to about 1 over (Nb₂O₅), so whether a level near an edge is in a real film's gap isn't settled.", "check_against_measurements": "In HSE06, eleven vertical levels in amorphous oxides were 0.9 eV from measured absorption, photoemission and detrapping energies (root mean square), which misses our bar of 0.6, though an absorption also has the attraction that these leave out. The error in a change was 1.2 eV, against 2.1 for predicting none. HSE06's thermodynamic levels in two silicate glasses failed against redox potentials in melts: under 80% of pairs were in order, and changes were worse than predicting none. A melt compensates each charge and these cells don't, and the errors follow the defect's charge, by about 1 eV for each unit.", "definitions": "A level is the Fermi level at which two relaxed charges are equal in energy, whatever barrier lies between them. A vertical level keeps the atoms of its first charge, and has no attraction between electron and hole. Each method's edges are its own highest filled and lowest empty levels of the same cell with nothing added. They can be tail states, and they and the film's own traps can lie on the miscoordinated atoms that a fast quench leaves. U is the level at which a charge gains an electron less that at which it loses one. It is given only at sites where every carrier is on or beside the defect, and the spin on the Co changes in both steps with no bond between anions made or broken, so its mean needn't be the difference of the mean levels. A carrier counts as spread if under about half of it lies in a sphere of 15 atoms' volume. So small a cell can't hold a shallow, hydrogen-like state. A state with no unpaired electron is spin-restricted. Each method has its own state of each charge, which is the lowest that it found, except that one with a spread carrier has to be 0.7 eV lower to count, and one with a carrier trapped elsewhere 0.5 eV. Charges that weren't tried can be lower, as the film itself can trap further carriers. A bond is any contact within 0.45 Å of the covalent radii's sum that no third atom bridges at over 80°. Formation energies have the Fermi level at the method's own valence edge, and exchange atoms with fcc Co and fcc Al. They leave out what the glass itself gained, where undoing the defect shows a gain. If the Co held all the change, its formal valence would be the charge plus 3. An atom's spin or share is that in its Voronoi cell.", "charges_tried": ["+1", "0", "−1", "−2"], "site": "5 of 6", "place_angstrom": [9.26, 5.46, 4.61], "bonds_of_the_Al_that_was_there_in_r2scan": "O at 1.74, O at 1.75, O at 1.77, O at 1.78 Å", "the_host_cells_atoms_by_number_of_bonds_in_r2scan": {"Al": {"4": 17, "5": 4}, "La": {"5": 2, "6": 3, "7": 13, "8": 3}, "O": {"3": 23, "4": 38, "5": 2}}, "structure_before_relaxing_made_from_the_r2scan_host": {"lattice_angstrom": [[12.096, -0.073, 0.108], [-0.079, 11.02, -0.047], [0.104, -0.046, 11.244]], "positions_angstrom": {"Al1": [0.77, 8.32, 5.55], "Al2": [2.89, 8.77, 4.11], "Al3": [4.6, 5.72, 1.09], "Al4": [5.71, 1.34, 2.55], "Al5": [9.34, 0.6, 2.74], "Al6": [5.94, 9.63, 8.11], "Al7": [11.64, 0.06, 6.78], "Al8": [7.1, 4.08, 8.03], "Al9": [11.42, 5.72, 6.35], "Al10": [1.93, 6.3, 7.54], "Al11": [6.08, 7.78, 10.46], "Al12": [5.08, 6.49, 6.6], "Al13": [11.59, 6.5, 3.32], "Al14": [3.02, 8.82, 7.15], "Al15": [7.51, 5.33, 10.33], "Al16": [8.92, 10.6, 7.87], "Al17": [7.37, 9.77, 1.69], "Al18": [12.08, 1.27, 9.54], "Al19": [9.85, -0.16, 10.96], "Al20": [2.77, 9.16, 10.23], "La21": [2.31, 1.0, 4.18], "La22": [10.64, 4.57, 9.66], "La23": [2.7, 2.01, 0.45], "La24": [9.86, 9.1, 4.39], "La25": [9.48, 7.28, 0.85], "La26": [8.74, 2.22, 5.39], "La27": [1.43, 6.04, 11.43], "La28": [11.6, 3.18, 2.11], "La29": [7.63, 3.83, 2.19], "La30": [2.76, 5.39, 3.71], "La31": [8.23, 7.25, 7.61], "La32": [3.66, 0.78, 8.26], "La33": [4.22, 4.38, 9.4], "La34": [6.47, 6.92, 3.92], "La35": [6.75, 1.45, 10.27], "La36": [4.19, 9.48, 1.5], "La37": [0.3, 10.07, 1.31], "La38": [5.9, 10.49, 5.09], "La39": [1.32, 3.11, 7.17], "La40": [5.02, 3.24, 5.57], "La41": [11.62, 8.39, 9.1], "O42": [11.49, 2.68, 8.63], "O43": [7.3, 10.29, 7.16], "O44": [4.6, 9.65, 7.0], "O45": [2.32, 9.49, 5.63], "O46": [11.35, 8.01, 2.48], "O47": [9.45, 2.34, 2.91], "O48": [8.75, 7.04, 5.16], "O49": [3.62, 3.14, 7.52], "O50": [7.16, 2.69, 7.01], "O51": [4.24, 8.27, 10.6], "O52": [6.11, 10.66, 2.53], "O53": [11.71, 9.58, 5.78], "O54": [2.76, 3.28, 4.66], "O55": [4.47, 2.16, 10.04], "O56": [4.62, 8.75, 3.91], "O57": [11.27, 0.91, 11.1], "O58": [-0.23, -0.1, 8.42], "O59": [3.54, 6.91, 1.84], "O60": [8.41, 5.06, 8.61], "O61": [12.29, 3.92, 11.41], "O62": [4.32, 0.97, 5.65], "O63": [11.53, 6.98, 5.07], "O64": [2.51, 9.65, 8.6], "O65": [7.77, 4.57, 4.43], "O66": [1.98, 5.44, 9.04], "O67": [6.65, 3.78, 9.73], "O68": [1.1, 1.65, 2.17], "O69": [12.77, 1.2, 6.09], "O70": [11.29, 6.51, 10.73], "O71": [5.56, -0.17, 9.3], "O72": [1.31, 8.35, 10.8], "O73": [10.83, -0.25, 2.89], "O74": [5.66, 6.04, -0.34], "O75": [2.19, 9.79, 2.88], "O76": [5.73, 5.24, 2.34], "O77": [1.04, 5.3, 6.37], "O78": [2.63, 10.62, 0.06], "O79": [8.4, 11.07, 4.15], "O80": [8.85, 0.26, 9.56], "O81": [6.43, 9.0, 0.47], "O82": [10.46, 9.27, 11.1], "O83": [8.1, 8.48, 2.64], "O84": [10.34, 4.51, 5.63], "O85": [10.87, 6.28, 7.9], "O86": [10.03, 5.63, 3.01], "O87": [1.72, 1.71, 9.43], "O88": [9.61, 9.0, 7.96], "O89": [6.29, 7.61, 6.07], "O90": [1.84, 7.41, 4.37], "O91": [8.64, 4.79, 0.24], "O92": [3.54, 7.05, 7.26], "O93": [5.81, 5.16, 7.52], "O94": [4.0, 1.18, 2.36], "O95": [3.38, 4.54, 0.5], "O96": [6.25, 8.08, 8.74], "O97": [9.91, 0.51, 6.69], "O98": [7.94, 7.06, 10.34], "O99": [1.18, 7.84, 7.22], "O100": [4.66, 5.67, 5.09], "O101": [8.62, 0.02, 1.17], "O102": [6.44, 2.14, 1.2], "O103": [12.73, 5.33, 2.68], "O104": [6.43, 2.05, 4.0], "Co105": [9.26, 5.46, 4.61]}}, "gap_in_hse06_ev": 5.19, "gap_in_r2scan_ev": 4.09, "levels": [{"charges": "+1/0", "above_valence_edge_in_hse06_ev": 1.13, "below_conduction_edge_in_hse06_ev": 4.07, "above_valence_edge_in_r2scan_ev": 0.85}, {"charges": "0/−1", "above_valence_edge_in_hse06_ev": 2.26, "below_conduction_edge_in_hse06_ev": 2.93, "above_valence_edge_in_r2scan_ev": 1.81}, {"charges": "−1/−2", "above_valence_edge_in_hse06_ev": 4.57, "below_conduction_edge_in_hse06_ev": 0.63, "above_valence_edge_in_r2scan_ev": 3.47}], "vertical_levels": [{"from_charge": "+1", "to_charge": "0", "above_valence_edge_in_hse06_ev": 2.53, "below_conduction_edge_in_hse06_ev": 2.67}, {"from_charge": "0", "to_charge": "+1", "above_valence_edge_in_hse06_ev": -0.14, "below_conduction_edge_in_hse06_ev": 5.33, "notes_on_hse06": ["Here it lies within the valence band."]}, {"from_charge": "0", "to_charge": "−1", "above_valence_edge_in_hse06_ev": 3.53, "below_conduction_edge_in_hse06_ev": 1.66}, {"from_charge": "−1", "to_charge": "0", "above_valence_edge_in_hse06_ev": 0.97, "below_conduction_edge_in_hse06_ev": 4.23}, {"from_charge": "−1", "to_charge": "−2", "above_valence_edge_in_hse06_ev": 5.86, "below_conduction_edge_in_hse06_ev": -0.66, "notes_on_hse06": ["Here it lies within the conduction band."]}, {"from_charge": "−2", "to_charge": "−1", "above_valence_edge_in_hse06_ev": 2.85, "below_conduction_edge_in_hse06_ev": 2.35}], "u_by_charge_in_hse06_ev": {"0": 1.13, "−1": 2.31}, "states_in_hse06": [{"charge": "+1", "unpaired_electrons": 5, "carriers": "on or beside the defect", "lowest_of_the_charges_tried_at_fermi_levels": "below 1.13 eV", "formation_energy_in_r2scan_ev": 4.57, "correction_included_in_hse06_ev": 0.16, "bonds_of_the_added_Co": "O at 1.75, O at 1.77, O at 1.78, O at 1.84 Å", "atoms_with_most_spin": [{"atom": "Co105", "spin": 3.25}, {"atom": "O65", "spin": 0.48, "from_the_added_atom_angstrom": 1.8, "bonds": "Co at 1.77, La at 2.46, La at 2.63, La at 3.13 Å"}, {"atom": "O48", "spin": 0.46, "from_the_added_atom_angstrom": 1.8, "bonds": "Co at 1.75, La at 2.48, La at 2.56, La at 2.94 Å"}, {"atom": "O86", "spin": 0.45, "from_the_added_atom_angstrom": 1.8, "bonds": "Co at 1.78, La at 2.59, La at 2.59, La at 2.93 Å"}], "other_minima": [{"uncorrected_energy_over_this_in_hse06_ev": 0.47, "unpaired_electrons": 3}], "unpaired_electrons_tried_in_either_method": [1, 3, 5], "starts": {"HSE06": 2, "r²SCAN": 16}, "largest_force_ev_per_angstrom": 0.026, "relaxed_positions_of_atoms_that_moved_over_0.15_angstrom": {"Al13": [12.26, 6.88, 3.48], "La27": [1.31, 5.99, 11.31], "La28": [11.58, 3.32, 2.22], "La30": [2.9, 5.26, 3.49], "La34": [6.23, 7.06, 3.73], "O54": [2.9, 3.29, 4.5], "O56": [4.6, 8.89, 3.98], "O59": [4.05, 7.07, 2.09], "O61": [12.15, 3.97, 11.45], "O65": [7.76, 4.46, 4.55], "O68": [1.13, 1.84, 2.23], "O76": [5.85, 5.19, 2.27], "O84": [10.46, 4.49, 5.48], "O86": [9.64, 5.45, 2.77], "O90": [1.73, 7.46, 4.16], "O95": [3.34, 4.73, 0.65]}}, {"charge": "0", "unpaired_electrons": 4, "carriers": "on or beside the defect", "lowest_of_the_charges_tried_at_fermi_levels": "above 1.13 eV and below 2.26 eV", "formation_energy_in_r2scan_ev": 5.42, "bonds_of_the_added_Co": "O at 1.81, O at 1.84, O at 1.87, O at 1.89 Å", "atoms_with_most_spin": [{"atom": "Co105", "spin": 3.07}, {"atom": "O48", "spin": 0.26, "from_the_added_atom_angstrom": 1.8, "bonds": "Co at 1.81, La at 2.45, La at 2.53, La at 2.54 Å"}, {"atom": "O65", "spin": 0.24, "from_the_added_atom_angstrom": 1.8, "bonds": "Co at 1.84, La at 2.38, La at 2.67, La at 2.78 Å"}, {"atom": "O84", "spin": 0.2, "from_the_added_atom_angstrom": 1.9, "bonds": "Al at 1.79, Co at 1.87, La at 2.73 Å"}], "other_minima": [{"uncorrected_energy_over_this_in_hse06_ev": 0.46, "unpaired_electrons": 2}], "unpaired_electrons_tried_in_either_method": [0, 2, 4], "starts": {"HSE06": 2, "r²SCAN": 18}, "largest_force_ev_per_angstrom": 0.024, "relaxed_positions_of_atoms_that_moved_over_0.15_angstrom": {"O84": [10.43, 4.37, 5.62]}}, {"charge": "−1", "unpaired_electrons": 3, "carriers": "on or beside the defect", "lowest_of_the_charges_tried_at_fermi_levels": "above 2.26 eV and below 4.57 eV", "formation_energy_in_r2scan_ev": 7.22, "correction_included_in_hse06_ev": 0.03, "bonds_of_the_added_Co": "O at 1.93, O at 1.95, O at 1.98, O at 2.00 Å", "atoms_with_most_spin": [{"atom": "Co105", "spin": 2.65}], "unpaired_electrons_tried_in_either_method": [1, 3], "starts": {"HSE06": 1, "r²SCAN": 14}, "largest_force_ev_per_angstrom": 0.036, "relaxed_positions_of_atoms_that_moved_over_0.15_angstrom": {"La26": [8.87, 2.32, 5.42], "O48": [8.7, 7.25, 5.18], "O54": [2.91, 3.3, 4.5], "O65": [7.62, 4.63, 4.44], "O84": [10.49, 4.24, 5.67], "O86": [10.11, 5.6, 2.82], "O98": [7.89, 7.08, 10.48]}}, {"charge": "−2", "unpaired_electrons": 2, "carriers": "on or beside the defect", "lowest_of_the_charges_tried_at_fermi_levels": "above 4.57 eV", "formation_energy_in_r2scan_ev": 10.69, "correction_included_in_hse06_ev": 0.28, "bonds_of_the_added_Co": "O at 1.91, O at 1.95, O at 1.97 Å", "atoms_with_most_spin": [{"atom": "Co105", "spin": 2.08}], "other_minima": [{"uncorrected_energy_over_this_in_hse06_ev": 0.19, "unpaired_electrons": 2}, {"uncorrected_energy_over_this_in_hse06_ev": 0.49, "unpaired_electrons": 4, "carriers": "some trapped elsewhere in the film"}], "unpaired_electrons_tried_in_either_method": [0, 2, 4], "starts": {"HSE06": 3, "r²SCAN": 14}, "largest_force_ev_per_angstrom": 0.016, "relaxed_positions_of_atoms_that_moved_over_0.15_angstrom": {"Al9": [11.42, 5.56, 6.29], "Al13": [11.76, 6.51, 3.32], "La25": [9.5, 7.17, 0.98], "La26": [8.99, 2.48, 5.48], "La28": [11.59, 3.33, 2.21], "La29": [7.55, 3.83, 2.33], "La30": [2.92, 5.45, 3.63], "O48": [8.69, 7.32, 5.16], "O54": [2.99, 3.3, 4.43], "O59": [3.47, 6.92, 1.7], "O65": [7.64, 4.47, 4.59], "O71": [5.62, -0.1, 9.17], "O81": [6.37, 9.14, 0.43], "O84": [10.66, 4.09, 5.71], "O86": [10.35, 5.54, 2.76], "O94": [3.98, 1.09, 2.22], "O98": [7.89, 7.08, 10.58], "O103": [12.92, 5.37, 2.65], "O104": [6.31, 2.08, 3.89], "Co105": [9.15, 5.64, 4.24]}}]}